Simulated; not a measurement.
{"series": "Exchange of F in CoF2 with a co-reactant, in the gas", "what_changes": "the co-reactant", "about": "These values are gathered from the members' own records, and the series may have further members that aren't given here. A pair of members is compared in the methods that have both. The methods disagree on it if two put it in opposite orders, each by more than any stated margin, and it's otherwise too close to tell if one is within that margin. Signs are counted likewise. A percentage is null where the mean size is within the margin. Agreement between methods doesn't show that they're right.", "quantities": [{"quantity": "the reaction's enthalpy at 298 K, in kJ/mol", "methods_and_checks": ["Single points, in Gaussian bases, on PBE0-D3(BJ) structures, with shared vibrational and spin–orbit terms. CCSD(T) is in a triple-zeta basis, with MP2's correction to quadruple zeta. A member may never have been made. The check that follows covers only the members that are marked as within it. On 30 measured exchange enthalpies (nearly all the mean, per ligand, of replacing all of a centre's halides, methyls or hydrides with HF or water), ωB97M-V is off by a mean of 5 kJ/mol (11%), and passes the marks that were set beforehand."], "members": [{"member": "H2, which leaves H on the centre and gives H–F", "note": "The DFT code warned of CoF2 in r²SCAN-D4 (unstable start), so that method's value is less sure. The DFT code warned of CoF2 in CCSD(T) (reference not lowest), so that method's value is less sure.", "ωB97M-V": 98.0, "PBE0-D3(BJ)": 94.7, "r²SCAN-D4": 114.3, "ωB97M(2)": 102.5, "CCSD(T)": 95.8}, {"member": "SiH4, which leaves H on the centre and gives SiH3–F", "note": "The DFT code warned of CoF2 in r²SCAN-D4 (unstable start), so that method's value is less sure. The DFT code warned of CoF2 in CCSD(T) (reference not lowest), so that method's value is less sure.", "ωB97M-V": -12.2, "PBE0-D3(BJ)": -5.4, "r²SCAN-D4": 0.1, "ωB97M(2)": -7.0, "CCSD(T)": -15.8}, {"member": "NH3, which leaves NH2 on the centre and gives H–F", "note": "The DFT code warned of CoF2 in r²SCAN-D4 (unstable start), so that method's value is less sure. The DFT code warned of CoF2 in CCSD(T) (reference not lowest), so that method's value is less sure. The DFT code warned of CoF(NH2) in CCSD(T) (reference not lowest), so that method's value is less sure.", "ωB97M-V": 63.3, "PBE0-D3(BJ)": 61.7, "r²SCAN-D4": 53.0, "ωB97M(2)": 59.4, "CCSD(T)": 56.4}], "agreement": {"margin": 4.0, "all methods": {"on_each_member's_sign": {"agree": 2, "disagree": 0, "too_close_to_tell": 1}, "on_each_pair's_order": {"agree": 3, "disagree": 0}}, "PBE0-D3(BJ) against ωB97M-V": {"on_each_member's_sign": {"agree": 3, "disagree": 0}, "on_each_pair's_order": {"agree": 3, "disagree": 0}, "mean_difference": 0.633, "mean_absolute_difference_as_percent_of_the_mean_size": 6.7, "mean_absolute_difference_in_changes_between_members_as_percent_of_their_mean_size": 9.2}, "r²SCAN-D4 against ωB97M-V": {"on_each_member's_sign": {"agree": 2, "disagree": 0, "too_close_to_tell": 1}, "on_each_pair's_order": {"agree": 3, "disagree": 0}, "mean_difference": 6.1, "mean_absolute_difference_as_percent_of_the_mean_size": 22.4, "mean_absolute_difference_in_changes_between_members_as_percent_of_their_mean_size": 24.1}, "ωB97M(2) against ωB97M-V": {"on_each_member's_sign": {"agree": 3, "disagree": 0}, "on_each_pair's_order": {"agree": 3, "disagree": 0}, "mean_difference": 1.93, "mean_absolute_difference_as_percent_of_the_mean_size": 7.8, "mean_absolute_difference_in_changes_between_members_as_percent_of_their_mean_size": 8.3}, "CCSD(T) against ωB97M-V": {"on_each_member's_sign": {"agree": 3, "disagree": 0}, "on_each_pair's_order": {"agree": 3, "disagree": 0}, "mean_difference": -4.23, "mean_absolute_difference_as_percent_of_the_mean_size": 7.3, "mean_absolute_difference_in_changes_between_members_as_percent_of_their_mean_size": 4.3}}}, {"quantity": "the saddle point's enthalpy over the separate reactants at 298 K, in kJ/mol", "methods_and_checks": ["Single points, in Gaussian bases, on PBE0-D3(BJ) structures, with shared vibrational and spin–orbit terms. CCSD(T) is in a triple-zeta basis, with MP2's correction to quadruple zeta. A member may never have been made. The check that follows covers only the members that are marked as within it. A check on 9 measured activation energies (of β-hydride elimination from alkyls of B, Al and Ga, and of the decay of SiH4, Si2H6 and GeH4) missed its marks, as only 5 gave a saddle in PBE0. With ωB97M-V added for such saddles, 9 of the same cases give one, and ωB97M-V is off by a mean of 10 kJ/mol (6.3%), and most on Si2H6, whose saddle lies under its products. Its changes between like molecules are 83% off, and too few are clear for a verdict. Any complex of the two reactants isn't calculated here. Where a Lewis acid meets a base such as NH3 or H2O, the barrier from their complex can be higher by 100 kJ/mol or more."], "members": [{"member": "H2, which leaves H on the centre and gives H–F", "note": "In enthalpy the saddle lies below the separate products, so parting those takes more than this barrier. Oxidative addition followed by reductive elimination, a common path on a centre with d electrons to spare, wasn't searched. The DFT code warned of CoF2 in r²SCAN-D4 (unstable start), so that method's value is less sure. The DFT code warned of CoF2 in CCSD(T) (reference not lowest), so that method's value is less sure.", "ωB97M-V": 92.5, "PBE0-D3(BJ)": 82.8, "r²SCAN-D4": 87.3, "ωB97M(2)": 97.6, "CCSD(T)": 94.9}, {"member": "SiH4, which leaves H on the centre and gives SiH3–F", "note": "Oxidative addition followed by reductive elimination, a common path on a centre with d electrons to spare, wasn't searched. The DFT code warned of CoF2 in r²SCAN-D4 (unstable start), so that method's value is less sure. The DFT code warned of CoF2 in CCSD(T) (reference not lowest), so that method's value is less sure.", "ωB97M-V": 18.9, "PBE0-D3(BJ)": 16.7, "r²SCAN-D4": 14.9, "ωB97M(2)": 24.9, "CCSD(T)": 16.8}], "agreement": {"margin": 4.0, "all methods": {"on_each_member's_sign": {"agree": 2, "disagree": 0}, "on_each_pair's_order": {"agree": 1, "disagree": 0}}, "PBE0-D3(BJ) against ωB97M-V": {"on_each_member's_sign": {"agree": 2, "disagree": 0}, "on_each_pair's_order": {"agree": 1, "disagree": 0}, "mean_difference": -5.95, "mean_absolute_difference_as_percent_of_the_mean_size": 10.7, "mean_absolute_difference_in_changes_between_members_as_percent_of_their_mean_size": 10.2}, "r²SCAN-D4 against ωB97M-V": {"on_each_member's_sign": {"agree": 2, "disagree": 0}, "on_each_pair's_order": {"agree": 1, "disagree": 0}, "mean_difference": -4.6, "mean_absolute_difference_as_percent_of_the_mean_size": 8.3, "mean_absolute_difference_in_changes_between_members_as_percent_of_their_mean_size": 1.6}, "ωB97M(2) against ωB97M-V": {"on_each_member's_sign": {"agree": 2, "disagree": 0}, "on_each_pair's_order": {"agree": 1, "disagree": 0}, "mean_difference": 5.55, "mean_absolute_difference_as_percent_of_the_mean_size": 10.0, "mean_absolute_difference_in_changes_between_members_as_percent_of_their_mean_size": 1.2}, "CCSD(T) against ωB97M-V": {"on_each_member's_sign": {"agree": 2, "disagree": 0}, "on_each_pair's_order": {"agree": 1, "disagree": 0}, "mean_difference": 0.15, "mean_absolute_difference_as_percent_of_the_mean_size": 4.0, "mean_absolute_difference_in_changes_between_members_as_percent_of_their_mean_size": 6.1}}}]}